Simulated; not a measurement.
{"formula": "CaLa2TiO6", "space_group": "R-3", "property": "Bader charges", "method": {"name": "r²SCAN, with Bader's analysis of the density", "program": "our DFT code", "known_error": "In our tests on over 100 crystals, our DFT code's and VASP's mean charges of an element differed by 0.01 e in the median, and by about 0.3 e at most, in perchlorates, where our DFT code's match a calculation with all the electrons."}, "notes": ["A Bader charge is not an oxidation state: in a salt it's usually smaller, and in an alloy it also counts how the atoms share the space.", "Our own script averages the atoms' charges, and gives any maximum of the density on a bond between two like atoms of a non-metal or metalloid to those atoms.", "The remaining notes are on the crystal's structure and ground state.", "In a wide-gap oxide of Ti, V, Nb, Ta, Mo or W, the gap in r²SCAN is typically 0 to 15% below the measured edge of absorption, by our tests."], "structure": {"cell": {"a": 5.851, "c": 13.756}, "sites": [["Ca", "3a", 0, 0, 0], ["La", "6c", 0, 0, 0.2596], ["Ti", "3b", 0, 0, 0.5], ["O", "18f", 0.0374, 0.421, 0.2495]], "relaxed_in": "r²SCAN", "starting_structure": "a calculated one from the Materials Project"}, "values": {"mean_charges_e": {"Ca": 1.54, "La": 2.12, "Ti": 2.34, "O": -1.35}, "mean_basin_volumes_Å3": {"Ca": 10.7, "La": 18.8, "Ti": 6.7, "O": 13.5}}, "ground_state": {"method": "r²SCAN", "program": "our DFT code", "energy_above_hull_meV_per_atom": 32, "magnetic_order": "none"}, "notes_on_the_results": {"notes": ["The remaining notes are on the crystal's structure and ground state.", "Another structure of this formula, one from our own calculations in space group P2_1/c, lies 26 meV per atom below the crystal."]}, "run_times": {"this_property": ["Our DFT code, r²SCAN single point with Bader charges (10 atoms, 7×7×7 k-mesh): 11 s on 4 vCPUs (AMD EPYC)."]}}